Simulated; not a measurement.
{"formula": "TaCu3Po4", "space_group": "P-43m", "property": "relaxed structure and formation energy", "method": {"name": "r²SCAN+rVV10", "program": "our DFT code", "known_error": "On compounds with a large volume per atom in our tests, it missed measured formation enthalpies by 0.06 eV per atom and volumes by 1.7% on average."}, "notes": ["A learned potential took the relaxation's first steps, and DFT finished it. No distortion of lower symmetry was looked for, except any that an order of spins or orbitals brings, so the crystal may be unstable against one.", "The values with spin–orbit coupling rest on a further run, with no atom moved. All the others leave it out. In our tests on six compounds, our DFT code and VASP differed by 0.01 eV per atom on average in the coupling's effect on the formation energy.", "The hull is built from a list of measured and predicted phases of these elements, in the same method. Most of those were relaxed by a learned potential and then loosely by DFT, which in a few left the potential's cell as it was.", "In our tests the cohesive energies of 22 transition metals missed by 0.4 eV per atom on average, and a compound carries its elements' errors in proportion.", "Without spin–orbit coupling, which lowers free atoms of Tl, Pb, Bi and Po, the cohesive energy is too high.", "The density takes Po's mass number as 209.", "The formation energy is relative to bcc Ta, fcc Cu and simple cubic Po.", "Our list of phases has no other structure of this formula, so none was compared.", "Nearly all the compounds of Po from which the hull is built are copies of like elements' compounds, so a missing competing phase is likelier than usual.", "Polonium has no stable isotope, so this crystal is radioactive.", "Without spin–orbit coupling, the gap in r²SCAN+rVV10 of a compound of Pb, Bi or Po can be far wider than the real one, as it is in PbTe and Bi₂Te₃.", "With spin–orbit coupling a gap in r²SCAN+rVV10 is usually too narrow, so it needn't be nearer the real one than the gap without."], "structure": {"cell": {"a": 6.031}, "sites": [["Ta", "1a", 0, 0, 0], ["Cu", "3d", 0.5, 0, 0], ["Po", "4e", 0.2633, 0.2633, 0.2633]], "relaxed_in": "r²SCAN+rVV10", "before_relaxation": {"source": "a guess, made by putting other elements into another crystal's structure, with its cell estimated from like compounds, by learned potentials and a fit to DFT's volumes", "space_group": "P-43m", "cell": {"a": 6.105}, "sites": [["Ta", "1a", 0, 0, 0], ["Cu", "3d", 0.5, 0, 0], ["Po", "4e", 0.2623, 0.2623, 0.2623]]}}, "values": {"formation_energy_eV_per_atom": -0.033, "energy_above_hull_meV_per_atom": 14, "cohesive_energy_eV_per_atom": 3.85, "band_gap_eV": 0.97, "gap_is_direct": false, "least_direct_gap_eV": 1.48, "density_g_per_cm3": 9.14, "volume_Å3_per_atom": 27.42, "magnetic_order": "none", "formation_energy_with_spin_orbit_eV_per_atom": 0.049, "band_gap_with_spin_orbit_eV": 0.69, "least_direct_gap_with_spin_orbit_eV": 1.13, "dimensions_of_bonding": 3, "is_polar": false, "nearest_neighbours_Å": {"Cu–Po": 2.66, "Ta–Po": 2.75}, "neighbours": {"Ta": "4 Po at 2.75 Å and 6 Cu at 3.02 Å", "Cu": "4 Po at 2.66 Å and 2 Ta at 3.02 Å", "Po": "3 Cu at 2.66 Å and 1 Ta at 2.75 Å"}, "lowest_mixture_of_other_formulas": [{"formula": "TaPo4", "space_group": "P4/mcc", "share_of_atoms": 0.625, "formation_energy_eV_per_atom": -0.075, "structure_is_by_analogy": true}, {"formula": "Cu", "share_of_atoms": 0.375}], "energy_above_that_mixture_meV_per_atom": 14}, "notes_on_the_results": {"notes": ["The relaxed crystal is itself among the listed phases, one built by analogy with a form of Cu₃TaTe₄.", "No moments survive from a start with parallel spins.", "The band gap is indirect, from R to X. The least direct gap lies at a point near k = (0.26, 0, 0). Here k is in the reciprocal axes of the conventional cell."]}, "run_times": {"relaxation_and_ground_state": ["The learned potential PET-MAD, first guess at the structure, which DFT may not use (8 atoms): 9 s on 4 vCPUs (Intel Xeon).", "Our DFT code, r²SCAN+rVV10 single point, 3 runs (8 atoms): from 16 s (54 k-points) to 51 s (54 k-points, spin-polarised) on 4 vCPUs (Intel Xeon), summing to 97 s.", "Our DFT code, r²SCAN+rVV10 relaxation (8 atoms, 54 k-points, 10 steps): 2.7 min on 4 vCPUs (Intel Xeon).", "Our DFT code, r²SCAN+rVV10 single point with band energies, 2 runs (8 atoms, 5×5×5 k-mesh): 46 s (bands at 27 k-points) and 50 s (bands at 36 k-points) on 4 vCPUs (Intel Xeon).", "Our DFT code, r²SCAN+rVV10+SOC single point with band energies, 2 runs (8 atoms, 54 k-points): 48 s (bands at 10 k-points) and 3.9 min (with a search for the band edges over many further k-points) on 16 vCPUs (Intel Xeon).", "Together these used 99 vCPU-minutes."]}}